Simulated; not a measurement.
{"formula": "LaRh3SnB", "space_group": "Cmcm", "property": "Bader charges", "method": {"name": "r²SCAN, with Bader's analysis of the density", "program": "our DFT code", "known_error": "In our tests on over 100 crystals, our DFT code's and VASP's mean charges of an element differed by 0.01 e in the median, and by about 0.3 e at most, in perchlorates, where our DFT code's match a calculation with all the electrons."}, "notes": ["Sites are numbered by element in the order of the structure's list, and are given only where an element's atoms differ by 0.05 e or more.", "A Bader charge is not an oxidation state: in a salt it's usually smaller, and in an alloy it also counts how the atoms share the space.", "Our own script averages the atoms' charges, and gives any maximum of the density on a bond between two like atoms of a non-metal or metalloid to those atoms.", "Electrons between the atoms, as in an electride, count as an atom's unless the density has a maximum there.", "The values leave out spin–orbit coupling."], "values": {"mean_charges_e": {"La": 1.6, "Rh": -0.67, "Sn": 0.25, "B": 0.16}, "charges_of_unlike_sites_e": {"Rh1": -0.96, "Rh2": -0.52}, "mean_basin_volumes_Å3": {"La": 22.2, "Rh": 20.5, "Sn": 20.3, "B": 7.2}}, "structure": {"cell": {"a": 5.896, "b": 12.789, "c": 5.891}, "sites": [["La", "4c", 0, 0.2478, 0.25], ["Rh", "4c", 0, 0.6827, 0.25], ["Rh", "8e", 0.2639, 0, 0], ["Sn", "4c", 0, 0.8826, 0.25], ["B", "4c", 0, 0.5219, 0.25]], "relaxed_in": "r²SCAN", "starting_structure": "a calculated one from the Alexandria database"}, "ground_state": {"method": "r²SCAN", "program": "our DFT code", "energy_above_hull_meV_per_atom": 86, "magnetic_order": "none"}, "run_times": {"this_property": ["Our DFT code, r²SCAN single point with Bader charges (12 atoms, 420 k-points): 14 s on 16 vCPUs (AMD EPYC)."]}}